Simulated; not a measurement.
{"formula": "C4H10N4O2", "space_group": "P-1", "property": "refractive index and optical absorption", "method": {"name": "r²SCAN+rVV10 by independent particles, moved to HSE06's gap, without excitons, local fields, phonons or spin–orbit coupling", "program": "dft", "known_error": "In our tests on three crystals of molecules or rare-gas atoms the refractive index was 6 to 9% too high, partly because their relaxed cells are denser than the measured ones."}, "notes": ["Local fields, which are strong in a molecule or a molecular ion, would lower the index most along its bonds, and can halve the birefringence, though they hardly changed a carbonate's.", "The onsets rest on HSE06's gap, which is too narrow in such crystals, and leave out excitons, which lower a real edge and so take back much of that error, or reverse it. In our two tests, that gap lay 0.3 and 0.4 eV above the measured edge of absorption.", "Coordinates of k are in the reciprocal axes of the conventional cell.", "The remaining notes are on the crystal's structure and ground state.", "In a crystal of molecules, the gap in r²SCAN+rVV10 was typically 35 to 45% narrower than by G₀W₀ in our tests."], "structure": {"cell": {"a": 5.022, "b": 7.807, "c": 8.816, "alpha": 82.93, "beta": 78.18, "gamma": 72.65}, "sites": [["C", "2i", 0.0936, 0.1179, 0.1224], ["C", "2i", 0.1751, 0.2111, 0.9623], ["C", "2i", 0.3155, 0.3315, 0.1494], ["C", "2i", 0.3408, 0.2614, 0.576], ["H", "2i", 0.0126, 0.6968, 0.0778], ["H", "2i", 0.032, 0.4821, 0.6469], ["H", "2i", 0.1291, 0.8801, 0.8538], ["H", "2i", 0.1432, 0.1986, 0.3424], ["H", "2i", 0.2237, 0.9782, 0.1333], ["H", "2i", 0.2343, 0.7615, 0.4261], ["H", "2i", 0.2838, 0.1155, 0.8738], ["H", "2i", 0.3101, 0.9442, 0.4846], ["H", "2i", 0.3694, 0.4941, 0.6543], ["H", "2i", 0.4277, 0.4031, 0.9172], ["O", "2i", 0.1707, 0.1817, 0.5514], ["O", "2i", 0.4065, 0.4325, 0.2117], ["N", "2i", 0.1487, 0.229, 0.2263], ["N", "2i", 0.2445, 0.4319, 0.6189], ["N", "2i", 0.362, 0.3087, -0.0054], ["N", "2i", 0.3811, 0.8213, 0.4393]], "relaxed_in": "r²SCAN+rVV10", "starting_structure": "a measured one from the Crystallography Open Database"}, "values": {"refractive_index_at_long_wavelengths": 1.61, "electronic_permittivity": 2.59, "refractive_index_at_589_nm": 1.62, "refractive_index_at_589_nm_by_polarisation": {"at 50° from c": 1.56, "at 52° from c": 1.6, "at 34° from b": 1.71}, "birefringence_at_long_wavelengths": 0.149, "birefringence_at_589_nm": 0.155, "abbe_number": 55, "onset_of_direct_absorption_at_1_per_μm_eV": 6.84, "onset_above_band_gap_eV": 0.46, "onset_of_direct_absorption_at_10_per_μm_eV": 6.94, "direct_absorption_at_589_nm_per_μm": 0, "efficiency_of_an_ideal_solar_cell_0.5_μm_thick_by_direct_absorption_percent": 0.0}, "ground_state": {"method": "r²SCAN+rVV10", "program": "dft", "energy_above_hull_meV_per_atom": 67, "magnetic_order": "none"}, "notes_on_the_results": {"notes": ["Every transition is moved up by 1.13 eV, which makes the least direct gap 6.58 eV, as in HSE06. The band gap in HSE06 is 6.38 eV, and without phonons nothing is absorbed between the two.", "The transition across r²SCAN+rVV10's least direct gap, at a point near k = (0.01, 0.09, 0.03), is weak: its Kane energy 2|p|²/m is 0.01 eV, as a mean over polarisations. The first transition at that point whose mean Kane energy is 1 eV or more lies 0.99 eV higher.", "Some polarisation reaches 1 per μm at 6.66 eV, and at 6.93 eV all of them do, a spread of 0.27 eV. The first polarisation lies at 31° from c and the last at 33° from b, 53° apart. In between, the strongest absorption falls back to 0.93 per μm, at 6.76 eV.", "Up to 14 eV, the mean ε₂, smoothed by 0.1 eV, has a peak of 3.9 at 8.0 eV.", "The remaining notes are on the crystal's structure and ground state.", "Its volume ends 8% smaller than in the measured structure from which it began. The calculation leaves out thermal and zero-point expansion."]}, "run_times": {"this_property": ["HSE06 single point with band energies (40 atoms, 18 k-points, bands at 7 k-points): 23 s on 16 vCPUs (Intel Xeon).", "r²SCAN+rVV10 single point with independent-particle optics (40 atoms, 60 k-points, 30-point k-mesh for the optics, 144 bands, k·p interpolation between the k-points): 24 s on 16 vCPUs (Intel Xeon).", "r²SCAN+rVV10 single point with independent-particle optics (40 atoms, 60 k-points, 1 k-point for the optics, 61 empty bands): 19 s on 16 vCPUs (Intel Xeon).", "Together these used 18 vCPU-minutes."]}}